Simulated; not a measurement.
{"formula": "IrZn8", "space_group": "I4/mmm", "property": "optical response and colour of a metal", "method": {"name": "r²SCAN", "program": "dft", "known_error": "In our tests on 21 metals, its reflectance near 633 nm missed the measured one by 4 percentage points in the median, but by 19 to 28 in copper, TiN and AuAl₂, and in an earlier test by 38 in VN."}, "notes": ["The spectrum is that of independent particles, without local fields or spin–orbit coupling. The free electrons' damping isn't calculated, but taken as 0.1 eV. The transitions between bands are smeared by 0.1 eV, and their lifetimes, which would smooth peaks and dips, are left out.", "A reflectance is a flat surface's at normal incidence, and the colour is that of its mirror reflection in daylight. They and ε are means over polarisations. The film is free-standing and has that mean ε, and the sunlight is AM1.5G. The sphere is far smaller than the wavelength, and a value for a range is a mean over photon energy.", "The lowest plasmon is taken as the first energy at which ε₁ rises through zero with an ε₂ under 2, or under 5 if that zero is sharp. The strongest peak of energy loss can lie far higher. Over 8 eV ε₁ often grazes zero, so the plasmon can be many eV wide, and another zero could have counted. Its energy hasn't been tested against measurement."], "structure": {"cell": {"a": 8.157, "c": 3.741}, "sites": [["Ir", "2a", 0, 0, 0], ["Zn", "8h", 0.3351, 0.3351, 0], ["Zn", "8i", 0.3322, 0, 0]], "relaxed_in": "r²SCAN", "starting_structure": "a calculated one from the Alexandria database"}, "values": {"unscreened_plasma_energy_of_free_electrons_eV": 7.32, "least_unscreened_plasma_energy_over_polarisations_eV": 7.2, "polarisation_of_plasmon_and_onset": "none, as they are those of the mean ε", "lowest_plasmon_eV": 13.86, "interband_onset_eV": null, "reflectance_percent": {"450 nm": 57, "550 nm": 65, "633 nm": 73, "650 nm": 73}, "permittivity_at_633_nm": {"ε1": -17, "ε2": 19}, "interband_ε2": {"0.5 eV": 39, "0.75 eV": 47, "1 eV": 41, "1.25 eV": 37, "1.5 eV": 31, "2 eV": 18, "3 eV": 15, "5 eV": 5.8}, "plasmonic_quality_−ε1/ε2_at_633_nm": 0.86, "colour_CIELAB": {"L*": 85, "a*": 4, "b*": 7, "C*": 8}, "sunlight_absorbed_by_an_opaque_piece_percent": 28, "daylight_through_a_10_nm_film_percent": 24, "width_of_hyperbolic_range_eV": 0.0, "absorption_of_a_small_sphere_in_water_um2_per_um3": {"400 to 700 nm": 15, "700 to 1350 nm": 3.1}, "mean_interband_ε2_from_800_to_2500_nm": 40}, "ground_state": {"method": "r²SCAN", "program": "dft", "energy_above_hull_meV_per_atom": 82, "magnetic_order": "none"}, "notes_on_the_results": {"notes": ["The free electrons' plasma energy is 7.32 eV (7.2 across c and 7.6 along c). With the transitions between bands, the lowest plasmon lies at 13.86 eV, where the mean ε₁ rises through zero and ε₂, with the free electrons' part, is 1.1.", "The mean ε₂ of the transitions between bands is already over 1 at 0.3 eV, the lowest energy that is looked at, so no onset is given. A clear window, in which it stays under 1 just above the plasmon, is looked for only where the plasmon lies under 5 eV.", "At 633 nm, depending on the polarisation, it reflects 72% across c and 75% along c, a contrast of 3 points.", "The absorption of a small sphere of it in water has no strong, clear peak between 0.5 and 5 eV, but rises to 63 μm² per μm³ by 5 eV. The sphere's plasmon needs ε₁ near −3.5 and a small ε₂."]}, "run_times": {"this_property": ["r²SCAN single point with independent-particle optics (9 atoms, 648 k-points, 103 bands, k·p interpolation between the k-points): 2.9 min on 4 vCPUs (Intel Xeon)."]}}